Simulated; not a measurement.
{"formula": "SrSn(AsO4)2", "space_group": "P-3", "property": "band gap", "method": {"name": "HSE06, without phonons or spin–orbit coupling, but for the values that name the coupling", "program": "dft", "known_error": "In our tests on crystals other than halides to which it gave 4 to 6 eV, HSE06 missed 14 measured band gaps by 0.4 eV on average, nearly always too narrow, and 28 edges of absorption by as much, either way."}, "notes": ["HSE06's band edges were sought on its k-mesh, at points where the ground state's bands lie at or near their edges, and where its own levels pointed to a narrower gap. So a place that symmetry doesn't fix is usually taken from those bands, and is only rough.", "The change that spin–orbit coupling makes to the gap is from HSE06 made self-consistent with it.", "Coordinates of k are in the reciprocal axes of the conventional cell."], "structure": {"cell": {"a": 5.056, "c": 7.493}, "sites": [["Sr", "1a", 0, 0, 0], ["Sn", "1b", 0, 0, 0.5], ["As", "2d", "1/3", "2/3", 0.2568], ["O", "2d", "1/3", "2/3", 0.0361], ["O", "6g", 0.0376, 0.3284, 0.3271]], "relaxed_in": "r²SCAN", "starting_structure": "a calculated one from the Alexandria database"}, "values": {"band_gap_eV": 4.58, "gap_type": "indirect", "valence_top_at": "near k = (0.33, 0.33, 0.18)", "conduction_bottom_at": "Γ", "least_direct_gap_eV": 4.8, "least_direct_gap_at": "Γ", "band_gap_with_spin_orbit_eV": 4.58, "least_direct_gap_with_spin_orbit_eV": 4.78}, "ground_state": {"method": "r²SCAN", "program": "dft", "energy_above_hull_meV_per_atom": 56, "band_gap_eV": 3.45, "band_gap_with_spin_orbit_eV": 3.45, "magnetic_order": "none"}, "run_times": {"this_property": ["HSE06 single point with band energies, 2 runs (12 atoms): 9 s (24 k-points, bands at 1 k-point) and 13 s (36 k-points, bands at 3 k-points) on 16 vCPUs (AMD EPYC).", "HSE06+SOC single point with band energies (12 atoms, 24 k-points, bands at 1 k-point): 47 s on 16 vCPUs (AMD EPYC).", "Together these used 18 vCPU-minutes."]}}